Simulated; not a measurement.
{"formula": "Ce2IrIn8", "space_group": "P4/mmm", "property": "electric field gradients and quadrupole couplings", "method": {"name": "r²SCAN", "program": "dft", "known_error": "These runs use the DFT code's usual PAW data, as the ground state did."}, "notes": ["The gradients are for atoms at rest. Vzz is the tensor's principal value of largest size. A coupling is the size of eQVzz/h, for the isotope's tabulated quadrupole moment Q (Stone, IAEA, INDC(NDS)-0833, 2021). A site's number counts its element's sites in the structure's order.", "Spin–orbit coupling is left out, which can move the gradients at and beside Ce, Ir and In. In our tests it moved some heavy elements' by next to nothing, and Bi's in Bi₂Se₃ by over half.", "The gradients are those of the magnetic state, whose order, uneven filling of the orbitals or slight distortion can give a site a gradient or an asymmetry that the structure's symmetry forbids. Where it makes a site's atoms differ, the largest is given. An NQR line leaves out the hyperfine field of that order, which would split it.", "The remaining notes are on the crystal's structure and ground state.", "r²SCAN leaves the 4f electron of trivalent Ce at the Fermi level, which can make an insulator a metal. A partly filled 4f shell has several states in r²SCAN, and a calculation can end in one that is up to 0.1 eV per atom above the lowest.", "r²SCAN can give a metal moments that are too large, or that the real one lacks, and can choose the wrong order."], "caution": "Some of these results are doubtful; see the notes after them.", "values": {"sites": {"Ce": {"Vzz_1e21_V_per_m2": null}, "Ir": {"Vzz_1e21_V_per_m2": -1.39, "asymmetry": 0.0, "Vzz_axis": "along c", "isotope": "191Ir", "quadrupole_coupling_size_MHz": 27.5, "highest_NQR_line_MHz": 13.7}, "In1": {"Vzz_1e21_V_per_m2": 13.0, "asymmetry": 0.22, "isotope": "115In", "quadrupole_coupling_size_MHz": 243, "highest_NQR_line_MHz": 40.4}, "In2": {"Vzz_1e21_V_per_m2": 9.75, "asymmetry": 0.0, "isotope": "115In", "quadrupole_coupling_size_MHz": 182, "highest_NQR_line_MHz": 30.3}, "In3": {"Vzz_1e21_V_per_m2": 23.2, "asymmetry": 0.39, "isotope": "115In", "quadrupole_coupling_size_MHz": 433, "highest_NQR_line_MHz": 71.2}}}, "structure": {"cell": {"a": 4.705, "c": 12.192}, "sites": [["Ce", "2g", 0, 0, 0.3063], ["Ir", "1a", 0, 0, 0], ["In", "2e", 0, 0.5, 0.5], ["In", "2h", 0.5, 0.5, 0.3057], ["In", "4i", 0, 0.5, 0.1204]], "relaxed_in": "r²SCAN", "starting_structure": "a measured one from the Crystallography Open Database"}, "ground_state": {"method": "r²SCAN", "program": "dft", "energy_above_hull_meV_per_atom": 0, "magnetic_order": "antiferromagnetic"}, "notes_on_the_results": {"notes": ["In 10²¹ V/m², Vzz comes out as −0.68 (asymmetry 0.00) at Ce. That isn't given as a value, since the f shell may be partly filled, and this calculation can't be relied on for which of its orbitals are filled.", "At Ir, a coarser mesh of k-points changes the gradient by 22%.", "By Löwdin's projections in the DFT code, Ir's d orbitals hold 8.21 electrons, and dxy + dx²−y² − (dxz + dyz)/2 − dz² is −0.01, with z along the axis of Vzz. These counts move charge from anions to cations, so they compare only between sites with like neighbours, and to about 0.03 electron. A positive imbalance makes Vzz more positive, but uneven p orbitals, which aren't counted, often outweigh it.", "The gradient at Ir is less sure than the known error says.", "At In1, In2 and In3, a coarser mesh of k-points may change the gradient by up to a quarter, or by 0.04 × 10²¹ V/m² where it is small."]}, "run_times": {"this_property": ["r²SCAN single point with electric field gradients (22 atoms, 392 k-points, spin-polarised): 84 s on 16 vCPUs (Intel Xeon).", "r²SCAN single point with electric field gradients on a coarser k-mesh as a check (22 atoms, 243 k-points, spin-polarised): 61 s on 16 vCPUs (Intel Xeon).", "r²SCAN single point (22 atoms, 196 k-points, spin-polarised): 91 s on 16 vCPUs (AMD EPYC).", "Together these used 63 vCPU-minutes."]}}